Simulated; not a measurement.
{"material": "amorphous SiO₂/largely crystalline HfO₂ with an oxide layer of 75% Mo and 25% In", "family": "dipole layers between amorphous silica and largely crystalline hafnia", "design": {"dopant": "Mo", "codopant": "In", "share": 25}, "added_cations_1e14_per_cm2": {"In": 1.81, "Mo": 5.44}, "method": "Learned potentials made this structure. NEP89 quenched the two films, and PET-MAD relaxed them, and then, with every mass set to 25 u, melted the middle of the stack at 5000 K, held it at 3200 K for 4.5 ps, cooled it to 1400 K in 9 ps and then to 100 K, and relaxed it. r²SCAN at 500 eV (PAW, Γ point, dipole correction) then relaxed it for up to 12 steps, towards 0.12 eV/Å. Atoms tagged 0 stayed where the potentials put them, and those tagged 2 moved as one body. The undoped stacks' and crystalline oxides' values were calculated beforehand in the DFT code, with the same PAW files. A threshold shift is the vacuum step of a blank, which is the same stack with a layer of HfO₂, less this stack's.", "check_against_measurements": "This method missed its check: for six elements, differences between mean shifts were 0.32 V off, where 0.25 was allowed and predicting no change gives 0.44. That supports a large change's direction, and not its size. The other quantities are unchecked. No measured shift was compared for In. No measured shift was compared for Mo.", "limits": "There is no silicon channel, gate metal or fixed charge, and the layer was put at the interface by hand. The potentials have no explicit long-range electrostatics. PET-MAD's energies favour large dipoles more than r²SCAN's do, so it probably exaggerates differences between layers. The slab's free faces can set its gap. The melt's height is fixed by an assumed volume for each oxide, which the added thickness mostly repeats.", "note": "This is one small glass. Its step scatters from glass to glass by 0.6 to 1.2 V, depending on the layer, so only the mean of many is a prediction. A state's shares are as the DFT code divides it among the atoms, and another division would give other shares.", "zero_of_the_shifts": "The blank only adds HfO₂ to HfO₂, which should shift nothing, yet its vacuum step lies 0.26 ± 0.05 V from that of the stack with no layer, for an unknown cause. So the zero of these shifts is unsure by about that much, and those from the blank were mostly more negative than the measured ones.", "threshold_shift_of_all_cells_V": {"mean": -0.289, "standard_error": 0.073, "cells": 125, "mean_from_the_stack_with_no_layer": -0.028}, "r2SCAN": {"vacuum_step_hafnia_less_silica_eV": -0.902, "slab_gap_eV": 2.328, "highest_filled_state_shares": {"O": 0.95, "Si": 0.0, "Hf": 0.05, "Mo": 0.0, "In": 0.0}, "lowest_empty_state_shares": {"O": 0.37, "Si": 0.01, "Hf": 0.02, "Mo": 0.59, "In": 0.0}, "threshold_shift_V": -0.074, "largest_force_left_eV_per_angstrom": 0.153, "dopants": {"In": {"effective_coordination_number": 5.3, "oxygen_bond_angstrom": 2.151, "share_of_its_oxygens_on_Si": 0.0, "share_of_its_oxygens_on_Hf": 0.36}, "Mo": {"effective_coordination_number": 4.01, "oxygen_bond_angstrom": 1.789, "share_of_its_oxygens_on_Si": 0.08, "share_of_its_oxygens_on_Hf": 0.38}}, "Si_O_Si_bridges": 47, "oxygens_on_one_Si": 2, "O_O_bonds": 0}, "structure_from_the_learned_potentials": {"cell_angstrom": [10.5, 10.5, 31.0], "elements": "O O O O O O Si O Si Si Si O O O O O Si Si Si O O O O O O Si Si Si O O O Si O O O O Si O O O O Si O O O O Si Si O O Si Si O O Si O O O O O Si Si Si Si O O O Si O O O Si O O Hf O O Hf O Hf O O O Hf O Hf O O O O Hf O Hf Hf Hf Hf O O O O O O Hf O O O Hf O Hf O O O O Hf O O Hf Hf O O O Hf O O Hf O Hf O O O Hf Hf O O O Hf Hf O O O O Hf O O O O Mo In O O Mo O O Mo Mo O O O O O O O O O Mo O O O O O Mo O In", "tags": "10111001101101000101001001100010000101111001000010001111001111100101010121112212222122111221211121121122211112112222121221122112211122122111222111111111111111111111111111111", "positions_angstrom": [[7.568, 10.461, 9.979], [5.072, 6.774, 6.748], [6.012, 5.764, 9.997], [7.907, 2.415, 10.384], [0.678, 8.413, 12.274], [7.881, 7.636, 6.411], [1.552, 8.604, 6.753], [6.352, 10.058, 12.499], [4.425, 5.41, 9.922], [4.148, 9.952, 6.586], [7.545, 9.689, 11.422], [4.328, 4.995, 12.849], [2.979, 3.093, 6.655], [3.287, 2.392, 12.518], [3.766, 5.393, 8.478], [9.77, 1.144, 8.843], [4.413, 2.364, 6.887], [5.067, 9.308, 13.224], [8.202, 1.289, 9.246], [2.15, 6.43, 12.756], [1.189, 4.68, 8.237], [5.832, 3.13, 6.579], [1.336, 0.475, 12.252], [2.469, 7.542, 7.618], [9.342, 5.638, 5.69], [0.878, 6.877, 11.843], [2.955, 0.825, 12.13], [9.357, 4.074, 6.136], [6.7, 7.83, 8.602], [0.802, 9.751, 7.617], [0.999, 6.651, 10.219], [0.252, 5.694, 9.098], [4.373, 0.968, 6.038], [9.897, 6.681, 8.098], [2.63, 5.498, 6.155], [8.447, 6.485, 10.28], [3.447, 0.871, 9.04], [7.979, 4.459, 11.934], [0.487, 9.808, 10.138], [5.846, 2.88, 12.091], [4.085, 3.956, 10.53], [7.42, 2.819, 6.859], [1.883, 1.278, 8.857], [10.117, 7.81, 15.205], [0.444, 3.66, 6.049], [4.423, 2.023, 8.475], [1.805, 4.212, 6.78], [0.62, 0.262, 8.856], [3.053, 4.849, 18.211], [3.784, 10.035, 8.178], [9.432, 7.019, 6.557], [6.34, 7.835, 7.025], [3.791, 10.298, 13.078], [9.983, 4.599, 10.056], [6.988, 7.065, 9.984], [3.764, 6.592, 10.794], [8.34, 2.939, 5.45], [7.462, 1.465, 7.792], [4.563, 7.77, 12.915], [3.581, 0.588, 10.631], [4.37, 3.537, 12.075], [9.095, 5.33, 11.198], [3.736, 6.467, 12.409], [3.541, 6.37, 7.203], [8.438, 3.956, 7.535], [6.962, 8.197, 11.131], [2.795, 9.296, 5.881], [7.436, 2.933, 11.853], [5.598, 9.187, 6.461], [9.088, 9.939, 12.009], [0.24, 7.899, 6.014], [0.229, 9.851, 11.727], [7.824, 3.098, 23.531], [1.247, 1.435, 21.469], [2.443, 6.509, 21.485], [8.55, 4.85, 21.87], [7.823, 10.099, 23.532], [3.985, 1.344, 24.029], [0.299, 3.299, 19.768], [1.32, 6.593, 25.124], [7.868, 1.346, 25.489], [10.352, 6.595, 23.73], [10.351, 3.095, 23.732], [7.731, 3.013, 21.246], [2.615, 4.844, 25.5], [1.32, 3.093, 25.124], [1.22, 8.107, 21.346], [5.996, 3.283, 20.216], [9.06, 1.342, 21.849], [7.867, 4.846, 25.487], [6.575, 3.093, 25.118], [3.709, 8.373, 21.927], [9.237, 4.844, 24.016], [2.246, 3.204, 21.462], [4.622, 4.788, 19.687], [7.614, 10.191, 21.371], [0.174, 1.344, 25.544], [3.711, 1.287, 21.963], [9.159, 4.469, 14.754], [5.428, 1.343, 25.55], [3.855, 4.824, 21.793], [8.933, 10.013, 19.776], [1.321, 10.093, 25.124], [0.173, 4.845, 25.546], [2.574, 6.597, 23.542], [3.524, 2.928, 19.91], [7.238, 6.28, 18.278], [6.478, 1.384, 21.817], [4.966, 1.452, 20.44], [10.35, 10.094, 23.733], [8.366, 4.568, 19.33], [3.791, 10.115, 19.989], [5.098, 10.094, 23.737], [6.574, 6.593, 25.117], [2.615, 1.347, 25.501], [5.427, 8.343, 25.549], [4.951, 8.429, 20.17], [9.238, 1.344, 24.017], [6.293, 10.491, 19.72], [2.572, 3.098, 23.541], [7.825, 6.598, 23.531], [7.72, 6.709, 21.444], [3.711, 6.767, 19.895], [2.615, 8.346, 25.498], [3.987, 8.344, 24.027], [9.04, 8.378, 21.858], [10.213, 8.362, 19.996], [5.427, 4.844, 25.549], [7.867, 8.345, 25.486], [0.185, 8.351, 17.945], [2.329, 10.054, 21.401], [10.258, 1.216, 20.04], [0.173, 8.343, 25.546], [5.098, 3.094, 23.737], [5.546, 5.277, 17.901], [6.574, 10.093, 25.119], [9.238, 8.344, 24.016], [8.628, 9.84, 16.677], [2.35, 2.117, 16.308], [6.243, 6.039, 20.292], [5.099, 6.593, 23.735], [3.985, 4.843, 24.028], [2.572, 10.1, 23.542], [1.296, 4.913, 21.608], [8.477, 7.258, 19.64], [0.843, 10.358, 15.917], [10.064, 4.675, 18.781], [7.697, 0.678, 18.054], [8.104, 2.17, 13.147], [7.163, 7.434, 16.375], [0.674, 2.065, 16.496], [6.591, 3.747, 14.8], [4.226, 7.548, 16.58], [3.486, 5.731, 16.726], [10.216, 9.121, 16.413], [7.978, 2.094, 16.393], [8.33, 2.005, 19.56], [5.957, 7.978, 18.451], [10.086, 5.994, 12.316], [5.537, 9.125, 14.776], [6.458, 8.466, 21.498], [1.857, 6.137, 16.073], [10.35, 2.158, 14.973], [10.415, 1.247, 17.967], [5.796, 8.542, 16.523], [0.31, 3.895, 17.158], [5.981, 10.201, 17.104], [0.931, 10.049, 19.913], [0.366, 6.091, 19.419], [9.081, 5.756, 17.365], [8.1, 3.021, 14.857], [4.101, 4.669, 15.599], [10.358, 5.782, 15.723]]}, "structure_after_r2SCAN": {"cell_angstrom": [10.5, 10.5, 31.0], "elements": "O O O O O O Si O Si Si Si O O O O O Si Si Si O O O O O O Si Si Si O O O Si O O O O Si O O O O Si O O O O Si Si O O Si Si O O Si O O O O O Si Si Si Si O O O Si O O O Si O O Hf O O Hf O Hf O O O Hf O Hf O O O O Hf O Hf Hf Hf Hf O O O O O O Hf O O O Hf O Hf O O O O Hf O O Hf Hf O O O Hf O O Hf O Hf O O O Hf Hf O O O Hf Hf O O O O Hf O O O O Mo In O O Mo O O Mo Mo O O O O O O O O O Mo O O O O O Mo O In", "tags": "10111001101101000101001001100010000101111001000010001111001111100101010121112212222122111221211121121122211112112222121221122112211122122111222111111111111111111111111111111", "positions_angstrom": [[7.563, 10.464, 9.978], [5.072, 6.774, 6.748], [6.053, 5.743, 9.956], [7.939, 2.414, 10.394], [0.682, 8.411, 12.257], [7.881, 7.636, 6.411], [1.552, 8.604, 6.753], [6.352, 10.069, 12.506], [4.456, 5.419, 9.916], [4.148, 9.952, 6.586], [7.53, 9.688, 11.419], [4.359, 4.99, 12.84], [2.979, 3.093, 6.655], [3.298, 2.396, 12.502], [3.766, 5.393, 8.478], [9.77, 1.144, 8.843], [4.413, 2.364, 6.887], [5.056, 9.349, 13.246], [8.202, 1.289, 9.246], [2.198, 6.449, 12.727], [1.189, 4.68, 8.237], [5.832, 3.13, 6.579], [1.324, 0.487, 12.228], [2.469, 7.542, 7.618], [9.342, 5.638, 5.69], [0.914, 6.877, 11.833], [2.943, 0.838, 12.113], [9.357, 4.074, 6.136], [6.7, 7.83, 8.602], [0.802, 9.751, 7.617], [1.025, 6.637, 10.212], [0.252, 5.694, 9.098], [4.373, 0.968, 6.038], [9.897, 6.681, 8.098], [2.63, 5.498, 6.155], [8.476, 6.559, 10.31], [3.447, 0.871, 9.04], [7.951, 4.513, 11.896], [0.486, 9.798, 10.127], [5.863, 2.872, 12.048], [4.095, 3.971, 10.524], [7.42, 2.819, 6.859], [1.883, 1.278, 8.857], [10.074, 8.199, 15.264], [0.444, 3.66, 6.049], [4.423, 2.023, 8.475], [1.805, 4.212, 6.78], [0.62, 0.262, 8.856], [3.197, 5.509, 18.15], [3.784, 10.035, 8.178], [9.432, 7.019, 6.557], [6.34, 7.835, 7.025], [3.758, 10.296, 13.052], [9.959, 4.62, 10.05], [6.995, 7.071, 9.985], [3.857, 6.621, 10.81], [8.34, 2.939, 5.45], [7.462, 1.465, 7.792], [4.602, 7.784, 12.978], [3.582, 0.592, 10.624], [4.388, 3.537, 12.065], [9.102, 5.368, 11.202], [3.795, 6.48, 12.428], [3.541, 6.37, 7.203], [8.438, 3.956, 7.535], [6.916, 8.209, 11.123], [2.795, 9.296, 5.881], [7.457, 2.968, 11.849], [5.598, 9.187, 6.461], [9.083, 9.926, 11.989], [0.24, 7.899, 6.014], [0.225, 9.849, 11.714], [7.926, 3.643, 23.612], [1.364, 1.987, 21.51], [2.548, 7.022, 21.568], [8.666, 5.391, 21.964], [7.925, 10.644, 23.613], [4.087, 1.889, 24.109], [0.434, 3.807, 19.763], [1.422, 7.138, 25.204], [7.969, 1.891, 25.569], [10.454, 7.14, 23.81], [10.453, 3.64, 23.812], [7.846, 3.549, 21.349], [2.716, 5.389, 25.58], [1.422, 3.638, 25.205], [1.335, 8.627, 21.388], [6.089, 3.85, 20.441], [9.182, 1.872, 21.921], [7.969, 5.39, 25.567], [6.676, 3.638, 25.199], [3.812, 8.912, 22.004], [9.339, 5.389, 24.097], [2.385, 3.747, 21.535], [4.764, 5.327, 19.727], [7.737, 10.712, 21.46], [0.276, 1.889, 25.625], [3.82, 1.851, 22.028], [8.746, 4.857, 14.838], [5.53, 1.888, 25.63], [3.936, 5.355, 21.901], [9.034, 10.523, 19.834], [1.422, 10.638, 25.205], [0.275, 5.39, 25.626], [2.676, 7.142, 23.623], [3.649, 3.495, 19.951], [7.331, 6.783, 18.359], [6.59, 1.875, 21.889], [5.086, 2.001, 20.524], [10.452, 10.638, 23.814], [8.505, 5.089, 19.447], [3.883, 10.644, 20.081], [5.2, 10.638, 23.817], [6.676, 7.137, 25.198], [2.717, 1.892, 25.582], [5.529, 8.887, 25.63], [5.042, 8.951, 20.284], [9.339, 1.889, 24.097], [6.383, 10.989, 19.774], [2.674, 3.643, 23.622], [7.927, 7.142, 23.612], [7.838, 7.246, 21.521], [3.822, 7.269, 19.992], [2.717, 8.891, 25.579], [4.089, 8.888, 24.108], [9.161, 8.93, 21.928], [10.333, 8.87, 20.045], [5.529, 5.388, 25.63], [7.968, 8.89, 25.567], [0.399, 8.866, 17.986], [2.421, 10.598, 21.47], [10.354, 1.757, 20.1], [0.275, 8.887, 25.627], [5.2, 3.638, 23.817], [5.888, 5.507, 18.102], [6.676, 10.637, 25.199], [9.34, 8.888, 24.097], [8.649, 10.102, 16.898], [2.282, 2.588, 16.374], [6.329, 6.611, 20.411], [5.201, 7.138, 23.816], [4.087, 5.388, 24.109], [2.674, 10.645, 23.623], [1.39, 5.433, 21.639], [8.592, 7.782, 19.716], [0.674, 10.869, 15.862], [10.162, 5.18, 18.826], [7.789, 1.082, 18.184], [8.157, 2.302, 13.174], [7.076, 7.808, 16.431], [0.605, 2.496, 16.48], [6.378, 3.583, 14.748], [4.017, 8.149, 16.771], [3.298, 6.396, 16.634], [10.239, 9.506, 16.468], [8.078, 2.344, 16.425], [8.397, 2.516, 19.648], [5.955, 8.428, 18.515], [10.12, 5.993, 12.321], [5.466, 9.33, 14.817], [6.572, 9.012, 21.58], [1.671, 6.48, 15.9], [10.336, 2.75, 14.93], [10.402, 1.732, 18.008], [5.745, 8.958, 16.621], [0.212, 4.339, 17.144], [6.035, 10.618, 17.088], [1.015, 10.586, 19.99], [0.484, 6.602, 19.437], [9.146, 6.318, 17.44], [8.006, 3.215, 14.867], [4.265, 5.548, 15.563], [10.145, 6.093, 15.669]]}, "run_times": ["melt and quench of 2 cells with the learned potential PET-MAD, 64 runs (173 atoms): 3,303 to 6,552 s each on 4 vCPUs (AMD EPYC).", "r²SCAN relaxation, 128 runs (173 atoms): 122 to 1,024 s each on 16 vCPUs (AMD EPYC, Intel Xeon).", "HSE06 single point, 3 runs (173 atoms): 577 to 1,211 s each on 16 vCPUs (AMD EPYC, Intel Xeon)."]}